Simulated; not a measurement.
{"formula": "Rb2PtC2", "space_group": "P-3m1", "property": "spin–orbit splittings at the band edges", "method": {"name": "r²SCAN with spin–orbit coupling", "program": "dft", "known_error": "In our tests on 11 semiconductors with no atom heavier than tellurium, r²SCAN's split-off energies were typically 5% under the measured ones (in Carrier and Wei, arXiv:cond-mat/0403409), while its gaps are usually too narrow, and its spin splittings have had only one test against measurement (Sakano et al., arXiv:1205.3005)."}, "notes": ["The bands, and so the gap, were made self-consistent with spin–orbit coupling, with no atom moved.", "The crystal has an inversion, which with time reversal keeps every level twofold, so no band's spins are split.", "The ground state's gap with the coupling is from another run, whose band edges were sought in another way.", "The remaining notes are on the crystal's structure and ground state.", "In an intermetallic compound, boride, carbide or silicide of a transition metal, the gap in r²SCAN can be too wide as well as too narrow.", "With spin–orbit coupling a gap in r²SCAN is usually too narrow, so it needn't be nearer the real one than the gap without."], "structure": {"cell": {"a": 5.397, "c": 5.207}, "sites": [["Rb", "2d", "1/3", "2/3", 0.281], ["Pt", "1a", 0, 0, 0], ["C", "2c", 0, 0, 0.3784]], "relaxed_in": "r²SCAN", "starting_structure": "a measured one from the Crystallography Open Database"}, "values": {"r²SCAN_gap_without_the_coupling_eV": 1.24, "r²SCAN_gap_with_the_coupling_eV": 0.95, "valence_top_at": "L", "conduction_bottom_at": "L", "valence_spin_splitting_meV": 0, "valence_spin_splitting_coefficient_α_eV_Å": 0, "conduction_spin_splitting_meV": 0, "conduction_spin_splitting_coefficient_α_eV_Å": 0}, "ground_state": {"method": "r²SCAN", "program": "dft", "energy_above_hull_meV_per_atom": 0, "magnetic_order": "none"}, "notes_on_the_results": {"notes": ["Without the coupling, neither edge is a threefold level that lies clear of the other bands, so no split-off energy is given."]}, "run_times": {"this_property": ["r²SCAN+SOC single point with band energies (5 atoms, 5×5×5 k-mesh, with a search for the band edges over many further k-points): 6 s on 16 vCPUs (AMD EPYC)."]}}